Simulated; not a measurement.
{"formula": "Y8SiTe4S3", "space_group": "R-3m", "property": "band gap", "method": {"name": "HSE06, without phonons or spin–orbit coupling, but for the values that name the coupling", "program": "dft", "known_error": "In our tests HSE06 closed several narrow gaps, of up to 0.3 eV, and an optical one of 0.75 eV. A zero can also be false where the real crystal has a lower symmetry."}, "notes": ["The calculation keeps the crystal's symmetry, so it could miss a gap that needs orbitals or charges to order, or atoms to pair."], "structure": {"cell": {"a": 8.181, "c": 20.987}, "sites": [["Y", "6c", 0, 0, 0.2647], ["Y", "18h", 0.1662, 0.8338, 0.0699], ["Si", "3a", 0, 0, 0], ["Te", "3b", 0, 0, 0.5], ["Te", "9d", 0.5, 0, 0.5], ["S", "9e", 0.5, 0, 0]], "relaxed_in": "r²SCAN+rVV10", "starting_structure": "a calculated one from the Alexandria database"}, "values": {"band_gap_eV": 0.0, "band_gap_with_spin_orbit_eV": 0.0}, "ground_state": {"method": "r²SCAN+rVV10", "program": "dft", "energy_above_hull_meV_per_atom": 20, "band_gap_eV": 0.0, "band_gap_with_spin_orbit_eV": 0.0, "magnetic_order": "none"}, "notes_on_the_results": {"notes": ["When HSE06 is made self-consistent with spin–orbit coupling, there is still no gap."]}, "run_times": {"this_property": ["HSE06 single point with band energies (16 atoms, 50 k-points, bands at 8 k-points): 50 s on 16 vCPUs (AMD EPYC).", "r²SCAN+SOC single point with band energies (16 atoms, 4×4×4 k-mesh, with a search for the band edges over many further k-points): 19 s on 16 vCPUs (AMD EPYC).", "HSE06+SOC single point with band energies (16 atoms, 50 k-points, bands at 3 k-points): 7.3 min on 16 vCPUs (Intel Xeon).", "r²SCAN single point (16 atoms, 3×3×3 k-mesh): 6 s on 4 vCPUs (AMD EPYC).", "r²SCAN single point (16 atoms, 6×6×6 k-mesh): 8 s on 16 vCPUs (AMD EPYC).", "r²SCAN single point with band energies (16 atoms, 5×5×5 k-mesh, bands at 65 k-points): 12 s on 16 vCPUs (AMD EPYC).", "Together these used 2.4 vCPU-hours."]}}